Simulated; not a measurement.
{"formula": "RaSr2Po3", "space_group": "P-3m1", "property": "refractive index and optical absorption", "method": {"name": "r²SCAN+rVV10 by independent particles, moved to HSE06's gap, without excitons, local fields, phonons or spin–orbit coupling", "program": "dft", "known_error": "In our tests on 54 crystals with direct gaps over 1.2 eV, it missed the refractive index measured below the gap by 3% on average, while Abbe numbers were about a quarter too high, and absorption near the edge was often only half the measured."}, "notes": ["The onsets share the error of HSE06's gap. We have no test against measurement on compounds of Po or At, and in our tests on 56 of Tl, Pb or Bi, HSE06 without spin–orbit coupling missed the measured gap by 0.5 eV on average, and was usually too wide.", "The remaining notes are on the crystal's structure and ground state.", "Nearly all the compounds of Po and Ra from which the hull is built are copies of like elements' compounds, so a missing competing phase is likelier than usual.", "Without spin–orbit coupling, the gap in r²SCAN+rVV10 of a compound of Pb, Bi or Po can be far wider than the real one, as it is in PbTe and Bi₂Te₃.", "With spin–orbit coupling a gap in r²SCAN+rVV10 is usually too narrow, so it needn't be nearer the real one than the gap without."], "caution": "Some of these results are doubtful; see the notes after them.", "values": {"refractive_index_at_long_wavelengths": 2.52, "electronic_permittivity": 6.36, "refractive_index_at_589_nm": 2.86, "refractive_index_at_589_nm_by_polarisation": {"across c": 2.85, "along c": 2.89}, "birefringence_at_long_wavelengths": 0.015, "birefringence_at_589_nm": 0.044, "abbe_number": null, "onset_of_direct_absorption_at_1_per_μm_eV": 2.31, "onset_above_band_gap_eV": 0.14, "onset_of_direct_absorption_at_10_per_μm_eV": 2.68, "direct_absorption_at_589_nm_per_μm": 0, "efficiency_of_an_ideal_solar_cell_0.5_μm_thick_by_direct_absorption_percent": 14.9}, "structure": {"cell": {"a": 4.938, "c": 12.134}, "sites": [["Ra", "1a", 0, 0, 0], ["Sr", "2d", "1/3", "2/3", 0.3418], ["Po", "1b", 0, 0, 0.5], ["Po", "2d", "1/3", "2/3", 0.8156]], "relaxed_in": "r²SCAN+rVV10", "starting_structure": "a guess, made by putting other elements into another crystal's structure, with its cell estimated from like compounds, by learned potentials and a fit to DFT's volumes"}, "ground_state": {"method": "r²SCAN+rVV10", "program": "dft", "energy_above_hull_meV_per_atom": 13, "magnetic_order": "none"}, "notes_on_the_results": {"notes": ["Every transition is moved up by 0.09 eV, which makes the least direct gap 2.24 eV, as in HSE06. The band gap in HSE06 is 2.17 eV, and without phonons nothing is absorbed between the two.", "The transition across r²SCAN+rVV10's least direct gap, at Γ, is allowed: its Kane energy 2|p|²/m is 4.54 eV, as a mean over polarisations (0.00 across c and 14 along c). Another strong transition lies only 0.04 eV higher, and isn't counted.", "The polarisations' onsets lie close together: their spread, from where one reaches 1 per μm to where all do, is 0.04 eV.", "Up to 9 eV, the mean ε₂, smoothed by 0.1 eV, has a peak of 10 at 5.0 eV.", "The mean index rises by 0.4659 from 656 to 486 nm, for an Abbe number of 4.0, which doesn't count, since the crystal absorbs at or near those wavelengths.", "Sunlight (AM1.5G) offers 11.2 mA/cm² above the band gap of 2.17 eV, of which a film 500 nm thick on a mirror, with no reflection at its front, absorbs 8.7 by direct transitions. With only the radiative loss of a perfect absorber with that gap, a film's efficiency would be 14.9%.", "Spin–orbit coupling, which is left out, narrows the least direct gap by 0.81 eV, and may move the onsets by as much. The absorption at 589 nm could then be much stronger. A solar cell's efficiency could be far from this one."]}, "run_times": {"this_property": ["HSE06 single point with band energies (6 atoms, 50 k-points, bands at 3 k-points): 36 s on 16 vCPUs (Intel Xeon).", "r²SCAN+rVV10 single point with independent-particle optics, 2 runs (6 atoms, 72 k-points): 21 s (1 k-point for the optics, 30 empty bands) and 7.0 min (58 empty bands, k·p interpolation between the k-points) on 4 vCPUs (Intel Xeon).", "Together these used 39 vCPU-minutes."]}}